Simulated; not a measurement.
{"molecule": "MoF4(OH)", "what": "How tetrafluoro(hydroxo)molybdenum ionises, takes up an electron and breaks into ions, in the gas", "formula": "HF4MoO", "ligands": {"OH": "hydroxo"}, "about": "Each species is calculated as one molecule in vacuum, in its lowest form found. Molecules are chosen to fill series, and some have never been made.", "series": ["The ions of MF4(OH), in the gas", "The ions of MoF4X, in the gas", "The ions of MoFₙ(OH), in the gas", "Ions by the loss of F from MF4(OH), in the gas", "Ions by the loss of F from MoF4X, in the gas", "Ions by the loss of F from MoFₙ(OH), in the gas", "Ions by the loss of OH from MF4(OH), in the gas", "Ions by the loss of X from MoF4X, in the gas", "Ions by the loss of OH from MoFₙ(OH), in the gas"], "method": {"program": "PySCF 2.15.1, with density fitting. Our own code converges most of its orbitals, by direct minimisation, moves the atoms, and does some of its sums in a faster order.", "structures": "Relaxed in ωB97X-D3(BJ) and def2-TZVP (def2-SVP on C and H past 12 atoms), with core potentials beyond Kr, and with diffuse s and p functions for an anion. Differences of its forces gave the harmonic vibrations. Hirshfeld's charges and spins rest on spherical, spin-restricted Hartree–Fock atoms in their ground configurations, with fractional fillings.", "search": "A neutral's shapes, conformers and spins were searched with the learned potential OrbMol-v2, and then with DFT. Each ion was relaxed in its likely spins, first in def2-SVP, from the neutral's structure, from forms that the potential proposed and, with up to 8 atoms, from stretched and bent ones. It's the lowest form that any start reached, even if its bonds changed. Other isomers weren't searched for, and may lie lower.", "energies": "Differences of single points on those structures, with all electrons and scalar relativity (X2C), in x2c-TZVPPall with diffuse s, p and d functions (on H, x2c-TZVPall with a diffuse s). Each electronic state is the lowest found in ωB97X-D3(BJ), and the other methods start from it. Open shells are unrestricted, and so is a singlet where that was found to lower it. The main method is ωB97M-V, whose VV10 term is added after convergence, and B2GP-PLYP is a double hybrid. Each species has the spin that is lowest in ωB97M-V, unless all three other functionals put another lower. PBE0, and r²SCAN more so, tend to spread a hole or an extra electron too widely, which makes such ions too stable. An anion counts only if it holds its electron, in ωB97M-V and at its own structure, since the energy of one that doesn't depends on the basis.", "CCSD(T)": "On BHandHLYP's determinant of the same state, in x2c-QZVPPall with diffuse s to f functions (on H, x2c-TZVPPall with diffuse s and p). The empty orbitals are cut to the natural ones with fillings over about 10⁻⁴, and MP2 adds the rest. The valence is correlated, with the outer core of groups 1 to 12 and the filled d shell of groups 13 and 14. It isn't extrapolated to a complete basis.", "shared_terms": "Every method's value includes the same spin–orbit shift, from two-component X2C with Boettger's screening, in a split-valence basis, with 30% exact and 70% non-collinear Slater exchange, whose spin part is scaled where a transition metal's spin would otherwise change. In tests that scaling itself lowered a state by up to 0.14 eV (2% of an ionisation energy), and which states had it isn't recorded. The shift can also miss much of a degenerate level's lowering, which matters most in small radicals of heavy metals. Adiabatic values and thresholds are for 0 K, with the same unscaled zero-point energies. Vertical ones have none. An affinity is positive where the anion lies below the neutral.", "neutrals_whose_search_was_refined_in_PBE0-D3(BJ)_in_dft": ["MoF4(OH)", "MoF3(OH)", "MoF4", "OH"]}, "checks_against_measurements": ["On 24 measured vertical ionisation energies of transition metals' compounds (d⁰ and d¹⁰ halides and oxides, metallocenes and two carbonyls), ωB97M-V is off by a mean of 0.22 eV (2.3%), which passes the limit of 5% that was set beforehand, as do its trends. It had no case like this one, so this counts as unchecked.", "On 23 measured adiabatic ionisation energies of transition metals' compounds (small oxides, carbonyls, Cp compounds and three monofluorides), ωB97M-V is off by a mean of 0.22 eV (2.9%), which passes the limit of 5% that was set beforehand, as do its trends. It had no case like this one, so this counts as unchecked.", "On 36 measured adiabatic electron affinities of transition metals' compounds (mostly oxides and carbonyls, with only two halides), ωB97M-V is off by a mean of 0.20 eV (9.8%), which passes the limit of 12% that was set beforehand, as do its trends. It had no case like this one, so this counts as unchecked.", "On 14 measured vertical detachment energies (two thirds of them of metal halides' closed-shell anions), ωB97M-V is off by a mean of 0.13 eV (2.7%), but that is too few to judge. It gave no value for 1 more. Its mean signed error is -2.0%, and its largest is 0.22 eV. Its differences between related molecules are 17% off, and 5 of the 5 that are clearly not zero have the right sign. The other methods' mean errors are PBE0-D3(BJ) 11.1% on 14, r²SCAN-D4 15.0% on 14, B2GP-PLYP-D3(BJ) 5.4% on 14, CCSD(T) 1.2% on 14.", "On 16 measured thresholds of dissociative ionisation (of halomethanes, three hydrides and three carbonyls), ωB97M-V is off by a mean of 0.25 eV (2.1%), which passes the limit of 3% that was set beforehand, as do its trends. It had no case like this one, so this counts as unchecked.", "Vertical affinities and the other thresholds have no check of their own."], "check_of_the_search": "120 of these molecules, of up to 25 atoms, were drawn at random and calculated again from other starts, with twice the search. Of 63 main-group ones, 59 kept their ionisation energies and adiabatic affinity within 0.05 eV (about 0.5% of an ionisation energy), and in 1 a value changed by over 0.2 eV or only one search found the ion. Of 57 with a transition metal, 54 kept their ionisation energies and adiabatic affinity within 0.05 eV (about 0.5% of an ionisation energy), and in none a value changed by over 0.2 eV or only one search found the ion.", "check_in_a_second_code": "Psi4 1.11 repeated ωB97M-V's single points for 56 small molecules drawn at random, from its own first guess and with no search for the electronic state. Of 99 adiabatic ionisation energies and affinities, 88 agree within 0.02 eV (about 0.2% of an ionisation energy, or 1% of an affinity), and 9 differ by over 0.1 eV. In 8 of those Psi4's total energies are the higher, as they would be if it stopped in a higher state. The median difference is 0.3 meV. ", "doubts": ["Some of these results are doubtful; see the notes after them."], "ionisation": {"vertical_ionisation_energy": {"eV": {"ωB97M-V": 10.26, "PBE0-D3(BJ)": 10.09, "r²SCAN-D4": 9.57, "B2GP-PLYP-D3(BJ)": 9.84, "CCSD(T)": 10.03}, "agreement": "They agree on its sign, and span 0.69 eV (7% of ωB97M-V's).", "of_which_eV": {"spin–orbit": 0.01}}, "adiabatic_ionisation_energy": {"eV": {"ωB97M-V": 9.66, "PBE0-D3(BJ)": 9.51, "r²SCAN-D4": 9.18, "B2GP-PLYP-D3(BJ)": 9.43, "CCSD(T)": 9.58}, "agreement": "They agree on its sign, and span 0.48 eV (5% of ωB97M-V's).", "of_which_eV": {"zero-point": -0.05, "spin–orbit": 0.01}}, "the_ion's_relaxation_from_the_neutral's_structure_in_ωB97M-V_eV": -0.54, "the_orbital_that_is_emptied_in_ωB97M-V": {"percent_on": {"Mo 4d": 64, "F 2p": 23, "O 2p": 4, "beyond the free atoms' filled and partly filled shells": 6}, "rms_radius_Å": 1.3, "without_that_electron_it_is_a": "singlet"}}, "attachment": {"vertical_electron_affinity": {"eV": {"ωB97M-V": 2.31, "PBE0-D3(BJ)": 2.2, "r²SCAN-D4": 1.84, "B2GP-PLYP-D3(BJ)": 2.2, "CCSD(T)": 2.32}, "agreement": "They agree on its sign, and span 0.48 eV (21% of ωB97M-V's).", "of_which_eV": {"spin–orbit": 0.0}}, "adiabatic_electron_affinity": {"eV": {"ωB97M-V": 3.0, "PBE0-D3(BJ)": 2.83, "r²SCAN-D4": 2.56, "B2GP-PLYP-D3(BJ)": 2.88, "CCSD(T)": 3.0}, "agreement": "They agree on its sign, and span 0.44 eV (15% of ωB97M-V's).", "of_which_eV": {"zero-point": 0.04, "spin–orbit": 0.0}}, "anion's_vertical_detachment_energy": {"eV": {"ωB97M-V": 3.62, "PBE0-D3(BJ)": 3.45, "r²SCAN-D4": 3.03, "B2GP-PLYP-D3(BJ)": 3.42, "CCSD(T)": 3.56}, "agreement": "They agree on its sign, and span 0.59 eV (16% of ωB97M-V's).", "of_which_eV": {"spin–orbit": -0.01}}, "the_ion's_relaxation_from_the_neutral's_structure_in_ωB97M-V_eV": -0.65, "the_extra_electron's_orbital_in_the_relaxed_anion_in_ωB97M-V": {"percent_on": {"Mo 4d": 69, "F 2p": 25, "beyond the free atoms' filled and partly filled shells": 6}, "rms_radius_Å": 1.3, "without_that_electron_it_is_a": "doublet"}}, "breaking": {"a_threshold_is": "The least energy that an electron has to bring, for two parts at rest in their lowest forms. An ion can appear later than that, since no barrier or rate of breaking is calculated, and attachment happens only at the molecule's resonances, which aren't calculated either. A negative threshold means that the step gives out energy. To break a bond into neutrals or an ion pair, an electron usually has to excite the molecule first, which can take several eV more than the energy given. Only the breaks that are listed were calculated, and another, such as one within a ligand or the loss of H2 or HX, may need less.", "breaks": [{"parts": [{"species": "MoF3(OH)", "name": "trifluoro(hydroxo)molybdenum", "spins": {"MoF3(OH)": "triplet"}, "notes": ["Its ions weren't calculated here."]}, {"species": "F", "name": "fluorine atom", "spins": {"F": "doublet", "F⁺": "triplet", "F⁻": "singlet"}, "in_ωB97M-V_eV": {"adiabatic ionisation energy": 17.43, "adiabatic electron affinity": 3.34}}], "thresholds": [{"bond dissociation energy at 0 K": "MoF4(OH) → MoF3(OH) + F", "eV": {"ωB97M-V": 4.24, "PBE0-D3(BJ)": 4.22, "r²SCAN-D4": 4.64, "B2GP-PLYP-D3(BJ)": 4.33, "CCSD(T)": 4.34}, "agreement": "They agree on its sign, and span 0.42 eV (10% of ωB97M-V's).", "of_which_eV": {"zero-point": -0.11, "spin–orbit": 0.0}}, {"dissociative ionisation": "e⁻ + MoF4(OH) → MoF3(OH) + F⁺ + 2 e⁻", "eV": {"ωB97M-V": 21.67, "PBE0-D3(BJ)": 21.65, "r²SCAN-D4": 22.16, "B2GP-PLYP-D3(BJ)": 21.7, "CCSD(T)": 21.66}, "agreement": "They agree on its sign, and span 0.51 eV (2% of ωB97M-V's).", "of_which_eV": {"zero-point": -0.11, "spin–orbit": 0.0}, "dissociation_energy_of_MoF4(OH)⁺_into_these_in_ωB97M-V_eV": 12.01}, {"dissociative attachment": "e⁻ + MoF4(OH) → MoF3(OH) + F⁻", "eV": {"ωB97M-V": 0.91, "PBE0-D3(BJ)": 1.0, "r²SCAN-D4": 1.35, "B2GP-PLYP-D3(BJ)": 0.98, "CCSD(T)": 0.99}, "agreement": "They agree on its sign, and span 0.44 eV (48% of ωB97M-V's).", "of_which_eV": {"zero-point": -0.11, "spin–orbit": 0.0}, "dissociation_energy_of_MoF4(OH)⁻_into_these_in_ωB97M-V_eV": 3.91}]}, {"parts": [{"species": "MoF4", "name": "molybdenum tetrafluoride", "spins": {"MoF4": "triplet", "MoF4⁺": "doublet", "MoF4⁻": "quartet"}, "in_ωB97M-V_eV": {"adiabatic ionisation energy": 9.56, "adiabatic electron affinity": 2.45}}, {"species": "OH", "name": "hydroxyl radical", "spins": {"OH": "doublet", "OH⁺": "triplet", "OH⁻": "singlet"}, "in_ωB97M-V_eV": {"adiabatic ionisation energy": 12.98, "adiabatic electron affinity": 1.7}}], "thresholds": [{"bond dissociation energy at 0 K": "MoF4(OH) → MoF4 + OH", "eV": {"ωB97M-V": 3.27, "PBE0-D3(BJ)": 3.27, "r²SCAN-D4": 3.59, "B2GP-PLYP-D3(BJ)": 3.39, "CCSD(T)": 3.41}, "agreement": "They agree on its sign, and span 0.32 eV (10% of ωB97M-V's).", "of_which_eV": {"zero-point": -0.2, "spin–orbit": 0.0}}, {"dissociative ionisation": "e⁻ + MoF4(OH) → MoF4⁺ + OH + 2 e⁻", "eV": {"ωB97M-V": 12.83, "PBE0-D3(BJ)": 12.75, "r²SCAN-D4": 12.79, "B2GP-PLYP-D3(BJ)": 12.86, "CCSD(T)": 12.94}, "agreement": "They agree on its sign, and span 0.19 eV (1% of ωB97M-V's).", "of_which_eV": {"zero-point": -0.15, "spin–orbit": 0.0}, "dissociation_energy_of_MoF4(OH)⁺_into_these_in_ωB97M-V_eV": 3.17}, {"dissociative ionisation": "e⁻ + MoF4(OH) → MoF4 + OH⁺ + 2 e⁻", "eV": {"ωB97M-V": 16.25, "PBE0-D3(BJ)": 16.22, "r²SCAN-D4": 16.59, "B2GP-PLYP-D3(BJ)": 16.32, "CCSD(T)": 16.33}, "agreement": "They agree on its sign, and span 0.37 eV (2% of ωB97M-V's).", "of_which_eV": {"zero-point": -0.24, "spin–orbit": 0.0}, "dissociation_energy_of_MoF4(OH)⁺_into_these_in_ωB97M-V_eV": 6.58}, {"dissociative attachment": "e⁻ + MoF4(OH) → MoF4⁻ + OH", "eV": {"ωB97M-V": 0.82, "PBE0-D3(BJ)": 0.95, "r²SCAN-D4": 1.37, "B2GP-PLYP-D3(BJ)": 1.0, "CCSD(T)": 0.87}, "agreement": "They agree on its sign, and span 0.55 eV (67% of ωB97M-V's).", "of_which_eV": {"zero-point": -0.21, "spin–orbit": 0.0}, "dissociation_energy_of_MoF4(OH)⁻_into_these_in_ωB97M-V_eV": 3.82}, {"dissociative attachment": "e⁻ + MoF4(OH) → MoF4 + OH⁻", "eV": {"ωB97M-V": 1.56, "PBE0-D3(BJ)": 1.69, "r²SCAN-D4": 1.98, "B2GP-PLYP-D3(BJ)": 1.66, "CCSD(T)": 1.63}, "agreement": "They agree on its sign, and span 0.42 eV (27% of ωB97M-V's).", "of_which_eV": {"zero-point": -0.2, "spin–orbit": 0.0}, "dissociation_energy_of_MoF4(OH)⁻_into_these_in_ωB97M-V_eV": 4.57}, {"ion pair": "e⁻ + MoF4(OH) → MoF4⁺ + OH⁻ + e⁻", "eV": {"ωB97M-V": 11.13, "PBE0-D3(BJ)": 11.17, "r²SCAN-D4": 11.17, "B2GP-PLYP-D3(BJ)": 11.12, "CCSD(T)": 11.16}, "agreement": "They agree on its sign, and span 0.05 eV (0% of ωB97M-V's).", "of_which_eV": {"zero-point": -0.15, "spin–orbit": 0.0}}]}], "notes": ["Some or all of the channels that give an ion of MoF3(OH) are missing here, and they may need much less than those given."]}, "structures": [{"species": "MoF4(OH)", "spin": "doublet", "⟨S²⟩_in_ωB97M-V": 0.75, "in_ωB97X-D3(BJ)": {"parts": [{"part": "Mo", "count": 1, "Hirshfeld_charge_e": 1.04, "Hirshfeld_spin": 0.8}, {"part": "F", "count": 2, "distances_Å": {"Mo–F": 1.81}, "Hirshfeld_charge_e": -0.2, "Hirshfeld_spin": 0.01}, {"part": "F", "count": 1, "distances_Å": {"Mo–F": 1.887}, "Hirshfeld_charge_e": -0.29, "Hirshfeld_spin": 0.07}, {"part": "F", "count": 1, "distances_Å": {"Mo–F": 1.864}, "Hirshfeld_charge_e": -0.26, "Hirshfeld_spin": 0.08}, {"part": "OH", "count": 1, "distances_Å": {"Mo–O": 1.834}, "Hirshfeld_charge_e": -0.1, "Hirshfeld_spin": 0.05}], "angles_degrees": {"F–Mo–F": [90, 91, 132, 179], "F–Mo–O": [87, 92, 114]}, "zero_point_energy_eV": 0.643, "harmonic_wavenumbers_cm⁻¹": "124 153 194 224 262 264 270 619 623 683 730 735 794 930 3764", "atoms_Å": "Mo 0.000 0.000 0.000; F 0.200 0.485 -1.732; F 1.876 -0.045 0.199; F -1.854 0.072 -0.173; F -0.117 -1.619 0.800; O 0.009 1.410 1.173; H 0.900 1.644 1.477"}}, {"species": "MoF4(OH)⁺", "spin": "singlet", "spins_relaxed": ["singlet", "triplet"], "starts_relaxed": {"by the learned potential": 25, "by DFT": 9}, "in_ωB97X-D3(BJ)": {"parts": [{"part": "Mo", "count": 1, "Hirshfeld_charge_e": 1.33}, {"part": "F", "count": 4, "distances_Å": {"Mo–F": 1.785}, "Hirshfeld_charge_e": -0.12}, {"part": "OH", "count": 1, "distances_Å": {"Mo–O": 1.728}, "Hirshfeld_charge_e": 0.13}], "angles_degrees": {"F–Mo–F": [85, 146, 148], "F–Mo–O": [106, 107]}, "zero_point_energy_eV": 0.593, "harmonic_wavenumbers_cm⁻¹": "104i 68i 38 236 248 272 278 283 387 698 811 812 814 989 3706", "atoms_Å": "Mo 0.000 0.000 0.000; F 0.159 0.506 -1.705; F 1.468 -0.973 -0.299; F -1.756 0.220 -0.249; F -0.470 -1.314 1.114; O 0.511 1.335 0.973; H 0.761 2.093 1.532"}}, {"species": "MoF4(OH)⁻", "spin": "triplet", "⟨S²⟩_in_ωB97M-V": 2.01, "spins_relaxed": ["singlet", "triplet"], "electronic_energies_of_other_low_spins_over_this_one_eV": {"singlet": {"ωB97M-V": 0.37, "PBE0-D3(BJ)": 0.39, "r²SCAN-D4": 0.43, "B2GP-PLYP-D3(BJ)": 0.42, "note": "This is a mixture of spins (⟨S²⟩ is 0.97 in ωB97M-V), so the pure singlet's gap may differ much. It's probably about twice as large."}}, "starts_relaxed": {"by the learned potential": 42, "by DFT": 14}, "in_ωB97X-D3(BJ)": {"parts": [{"part": "Mo", "count": 1, "Hirshfeld_charge_e": 0.72, "Hirshfeld_spin": 1.67}, {"part": "F", "count": 2, "distances_Å": {"Mo–F": 1.886}, "Hirshfeld_charge_e": -0.32, "Hirshfeld_spin": 0.05}, {"part": "F", "count": 1, "distances_Å": {"Mo–F": 1.972}, "Hirshfeld_charge_e": -0.41, "Hirshfeld_spin": 0.11}, {"part": "F", "count": 1, "distances_Å": {"Mo–F": 2.008}, "Hirshfeld_charge_e": -0.42, "Hirshfeld_spin": 0.09}, {"part": "OH", "count": 1, "distances_Å": {"Mo–O": 1.886}, "Hirshfeld_charge_e": -0.25, "Hirshfeld_spin": 0.04}], "angles_degrees": {"F–Mo–F": [90, 91, 122, 178], "F–Mo–O": [84, 94, 119]}, "zero_point_energy_eV": 0.6, "harmonic_wavenumbers_cm⁻¹": "133 152 186 188 211 218 237 498 540 632 635 661 701 912 3782", "atoms_Å": "Mo 0.000 0.000 0.000; F 0.019 0.472 -1.826; F 1.970 -0.095 0.013; F -2.002 0.142 0.029; F -0.108 -1.795 0.569; O -0.083 1.368 1.296; H -1.021 1.563 1.432"}}], "notes_on_the_results": {"doubts": ["CCSD(T) is unsure, since its triples move it by 0.76 eV for the vertical ionisation energy (and over 0.6 eV for 1 threshold).", "MoF4(OH)⁺ keeps 2 imaginary modes, of up to 104i cm⁻¹, which pushing the atoms that way didn't remove."]}, "run_times": ["ωB97X-D3(BJ) relaxations of a neutral species, with its vibrations, and its single points in four functionals and with spin–orbit coupling, and its ions at that structure, its Hartree–Fock orbitals and its dipole in small fields, in PySCF (7 atoms): 940 s on 8 vCPUs (Intel Xeon).", "CCSD(T) in a quadruple-zeta basis, in PySCF, 6 runs (7 atoms): 269 to 3,216 s each on 32 vCPUs (AMD EPYC).", "search over the ions' shapes, conformers and spins, with the learned potential OrbMol-v2, 2 runs (5 to 7 atoms): 30 s each on 4 vCPUs (AMD EPYC, Intel Xeon).", "ωB97X-D3(BJ) relaxations of a cation, with its vibrations, and its single points in four functionals and with spin–orbit coupling, in PySCF (7 atoms): 469 s on 8 vCPUs (AMD EPYC).", "ωB97X-D3(BJ) relaxations of an anion, with its vibrations, and its single points in four functionals and with spin–orbit coupling, in PySCF (7 atoms): 1,457 s on 8 vCPUs (AMD EPYC).", "ωB97X-D3(BJ) relaxations of a neutral species, with its vibrations, and its single points in four functionals and with spin–orbit coupling, in PySCF (6 atoms): 600 s on 4 vCPUs (AMD EPYC).", "CCSD(T) in a quadruple-zeta basis, in PySCF, 7 runs (5 to 6 atoms): 572 to 2,172 s each on 16 vCPUs (AMD EPYC, Intel Xeon).", "ωB97X-D3(BJ) relaxations of a neutral species, with its vibrations, and its single points in four functionals and with spin–orbit coupling, and its ions at that structure, its Hartree–Fock orbitals and its dipole in small fields, in PySCF, 3 runs (1 to 5 atoms): 14 to 921 s each on 4 vCPUs (AMD EPYC).", "CCSD(T) in a quadruple-zeta basis, in PySCF, 6 runs (1 to 2 atoms): 7 to 8 s each on 4 vCPUs (AMD EPYC).", "ωB97X-D3(BJ) relaxations of a cation, with its vibrations, and its single points in four functionals and with spin–orbit coupling, in PySCF, 3 runs (1 to 5 atoms): 10 to 448 s each on 4 vCPUs (AMD EPYC).", "ωB97X-D3(BJ) relaxations of an anion, with its vibrations, and its single points in four functionals and with spin–orbit coupling, in PySCF, 3 runs (1 to 5 atoms): 13 to 1,298 s each on 4 vCPUs (AMD EPYC)."]}